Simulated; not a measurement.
{"material": "GaN with Sc on 50% of the cation sites, with the dopants confined to every second basal plane, stress-free", "series": ["GaN with 24 Sc on cation sites, in a cell of 48 formula units, stress-free: the dopants' arrangement changes", "GaN with n Sc on cation sites, in a cell of 48 formula units, with the dopants confined to every second basal plane, stress-free: the number n changes"], "method": "Plane-wave PAW DFT in our DFT code, with static nuclei, in a neutral periodic cell of 48 formula units, Ga24Sc24N48. Structures were searched with the learned potential PET-MAD, which also proposed the steps, and relaxed on r²SCAN+rVV10's forces at the k-point (¼, ¼, ¼). Values in r²SCAN, PBEsol and LDA are each relaxed again in that functional, on its own lattice, and HSE06's are single points on the r²SCAN+rVV10 structures. Energies, gaps and charges are taken on four k-points that include Γ, after a search for lower electronic states, which also tries spin in the main method, and in the others if the gap is narrow. A gap is between the last filled and the first empty level there, a defect's included. The smooth cutoff is centred at 570 eV, or 510 eV in HSE06. The cell's size and c/a are free, and it keeps its hexagonal shape. Coordinations are Hoppe's effective ones, with their weighted bond lengths. The dopants' and vacancies' sites aren't searched again in the reversed state, so it can differ in energy. Uniform reversal is a climbing elastic band on which the columns of atoms along c are held in step. The atoms are otherwise free. A barrier is its top over the starting state. That top wasn't tested for a second unstable direction, so a lower way may lie beside it. The polarisation is half the charge that a reversal moves along c, by Berry phases. Those phases, and the images' and the reversed state's energies, are at (¼, ¼, ¼). The steepest slope is the field along c at which the band's own path would run downhill throughout. Nothing is relaxed in a field, so it only estimates the intrinsic coercive field. Real films switch by nuclei and moving walls, at lower fields. The free path holds no atoms, and its barrier depends on the cell's size. It was searched with PET-MAD, on which its way between the saddles rests. The other methods have only the saddle that is highest in the main one.", "known_errors": ["The checks against measurements give mean differences, for r²SCAN+rVV10 unless another method is named. Our marks were set beforehand. A value's is in brackets, and changes between compositions or stresses have to be within 50% of their size, with 80% going the right way.", "The polarisation, against the remanent one of AlScN, AlBN, AlYN, AlGdN, GaScN and ZnMgO films: 7% off on 15 values (mark 10%); the changes are 37% off; 6 of 6 go the right way. This met our marks.", "The steepest slope of a uniform reversal's energy against its polarisation, in stress-free cells, against alloy films' coercive fields: 4.0 times as large on 9 values (mark 50%). This missed our marks. In clamped AlScN it's 6 times. Films switch by nuclei and moving walls.", "That slope's relative changes, against those of coercive fields: the changes are 39% off; 12 of 14 go the right way. This met our marks.", "Barriers have no measured values. Other dopants weren't checked, nor the effects of vacancies.", "VASP's r²SCAN+rVV10 differs by 1% on 6 barriers (of 228 meV per formula unit on average).", "In undoped crystals, on 24 barriers (of 409 meV per formula unit on average), the differences from the RPA are 3% for r²SCAN+rVV10, 4% for r²SCAN, 8% for PBEsol, 4% for LDA and 2% for HSE06.", "The free path is searched twice, the second time harder, and the lower sound one is kept. ", "Our DFT code warns that the Berry phases' mesh is coarse, but 2×2×4 k-points changed 7 polarisations by 0.2% at most.", "Another quasi-random arrangement of the dopants changed 12 uniform barriers by 4% on average, and 19 meV per formula unit at most."], "starting_state": {"r²SCAN+rVV10": {"a_A": 3.362, "c_A": 5.231, "c_over_a": 1.556, "mean_u": 0.3899, "least_and_most_buckling_of_a_column_A": [0.48, 0.68], "volume_per_cation_site_A3": 25.6, "by_element": {"Sc": {"coordination": 3.9, "bond_A": 2.056, "bader_charge_e": 1.88}, "Ga": {"coordination": 4.0, "bond_A": 1.992, "bader_charge_e": 1.61}, "N": {"coordination": 3.9, "bond_A": 2.022, "bader_charge_e": -1.75}}}, "gap_eV": {"r²SCAN+rVV10": 2.62, "HSE06": 3.47}}, "uniform_reversal": {"by the layered hexagonal structure": {"motion": "Each buckled layer flattens, and buckles the other way.", "barrier_meV_per_formula_unit": {"r²SCAN+rVV10": 100.8, "r²SCAN": 115.4, "PBEsol": 88.0, "LDA": 81.2, "HSE06": 106.9}, "polarisation_uC_per_cm2": {"r²SCAN+rVV10": 107.6, "r²SCAN": 108.0, "PBEsol": 107.1, "LDA": 108.4}, "steepest_slope_as_a_field_there_and_back_MV_per_cm": {"r²SCAN+rVV10": [14.5, 14.5], "r²SCAN": [15.9, 16.2], "PBEsol": [12.8, 12.9], "LDA": [11.9, 11.9]}, "reversed_state's_energy_meV_per_formula_unit": {"r²SCAN+rVV10": 0.1, "r²SCAN": 0.1, "PBEsol": 0.2, "LDA": 0.2}, "r²SCAN+rVV10": {"anions'_mean_travel_against_the_cations_A": 1.152, "effective_charge_of_an_anion_over_that_travel_e": -2.98, "images": {"charge_switched_uC_per_cm2": [0.0, 6.2, 14.2, 24.9, 41.1, 66.6, 108.3, 148.9, 174.6, 190.4, 201.1, 209.2, 215.3], "energy_meV_per_formula_unit": [0.0, 7.7, 25.8, 49.2, 75.0, 94.2, 99.3, 94.4, 74.8, 49.6, 26.0, 7.8, 0.1], "largest_force_left_eV_per_A": 0.05}}, "top": {"r²SCAN+rVV10": {"a_A": 3.54, "c_A": 4.476, "c_over_a": 1.264, "mean_u": 0.5005, "least_and_most_buckling_of_a_column_A": [0.0, 0.0], "volume_per_cation_site_A3": 24.28, "by_element": {"Sc": {"coordination": 4.7, "bond_A": 2.095, "bader_charge_e": 1.91}, "Ga": {"coordination": 4.7, "bond_A": 2.095, "bader_charge_e": 1.61}, "N": {"coordination": 4.7, "bond_A": 2.095, "bader_charge_e": -1.76}}}, "gap_eV": {"r²SCAN+rVV10": 0.84, "HSE06": 1.61}}}}, "lowest_free_path_found": {"search": "PET-MAD relaxed 10 paths, towards 1 reversed state. The one that was kept, by its r²SCAN+rVV10 top, began as the route by the layered hexagonal structure, taken by single columns. It has 22 high summits in PET-MAD, of which r²SCAN+rVV10 refined 1.", "barrier_meV_per_formula_unit": {"r²SCAN+rVV10": 69.9, "r²SCAN": 66.0, "PBEsol": 62.6, "LDA": 66.3, "HSE06": 63.4}, "r²SCAN+rVV10": {"barrier_eV_per_cell": 3.36, "barrier_over_the_lowest_uniform_one": 0.69, "columns_at_the_top": {"under a fifth of the way": 13, "on their way": 1, "over four fifths of the way": 10}}, "top": {"r²SCAN+rVV10": {"a_A": 3.371, "c_A": 5.285, "c_over_a": 1.568, "mean_u": 0.486, "least_and_most_buckling_of_a_column_A": [-0.71, 0.71], "volume_per_cation_site_A3": 26.0, "by_element": {"Sc": {"coordination": 3.9, "bond_A": 2.05, "bader_charge_e": 1.88}, "Ga": {"coordination": 3.9, "bond_A": 1.988, "bader_charge_e": 1.61}, "N": {"coordination": 3.9, "bond_A": 2.017, "bader_charge_e": -1.75}}}, "gap_eV": {"r²SCAN+rVV10": 2.29, "HSE06": 3.1}}}, "changes": {"from": "GaN with Sc on 50% of the cation sites, stress-free", "the barrier to uniform reversal by the layered hexagonal structure, in meV per formula unit": {"r²SCAN+rVV10": 22.0, "r²SCAN": 24.8, "PBEsol": 23.7, "LDA": 23.6, "HSE06": 19.0, "methods_agree_on_the_sign": "yes"}, "the barrier on the lowest free path found, in meV per formula unit": {"r²SCAN+rVV10": 16.2, "PBEsol": 13.9, "HSE06": 6.6, "methods_agree_on_the_sign": "yes among these, but there is no value in r²SCAN and LDA", "note": "The other case's record lists a doubt on this."}, "the polarisation that reverses by the layered hexagonal structure, in μC/cm²": {"r²SCAN+rVV10": 6.7, "r²SCAN": 5.0, "PBEsol": 5.8, "LDA": 8.8, "methods_agree_on_the_sign": "yes"}}, "r²SCAN+rVV10_structure_at_the_top_by_the_layered_hexagonal_structure": {"cell_A": [[10.619, 0.0, 0.0], [0.0, 12.262, 0.0], [0.0, 0.0, 8.952]], "fractional_positions": {"Sc": "0.0000 0.0000 0.9724; 0.1667 0.2500 0.9724; 0.0000 0.0000 0.4724; 0.1667 0.2500 0.4724; 0.0000 0.5000 0.9724; 0.1667 0.7500 0.9724; 0.0000 0.5000 0.4724; 0.1667 0.7500 0.4724; 0.3334 0.0000 0.9724; 0.5000 0.2500 0.9724; 0.3334 0.0000 0.4724; 0.5000 0.2500 0.4724; 0.3334 0.5000 0.9724; 0.5000 0.7500 0.9724; 0.3334 0.5000 0.4724; 0.5000 0.7500 0.4724; 0.6667 0.0000 0.9724; 0.8334 0.2500 0.9724; 0.6667 0.0000 0.4724; 0.8334 0.2500 0.4724; 0.6667 0.5000 0.9724; 0.8334 0.7500 0.9724; 0.6667 0.5000 0.4724; 0.8334 0.7500 0.4724", "Ga": "0.0000 0.1667 0.2223; 0.1667 0.4167 0.2223; 0.0000 0.1667 0.7223; 0.1667 0.4167 0.7223; 0.0000 0.6667 0.2223; 0.1667 0.9167 0.2223; 0.0000 0.6667 0.7223; 0.1667 0.9167 0.7223; 0.3333 0.1667 0.2223; 0.5000 0.4167 0.2223; 0.3333 0.1667 0.7223; 0.5000 0.4167 0.7223; 0.3333 0.6667 0.2223; 0.5000 0.9167 0.2223; 0.3333 0.6667 0.7223; 0.5000 0.9167 0.7223; 0.6667 0.1667 0.2223; 0.8333 0.4167 0.2223; 0.6667 0.1667 0.7223; 0.8333 0.4167 0.7223; 0.6667 0.6667 0.2223; 0.8333 0.9167 0.2223; 0.6667 0.6667 0.7223; 0.8333 0.9167 0.7223", "N": "0.0000 0.0000 0.2226; 0.1667 0.2500 0.2226; 0.0000 0.1667 0.4726; 0.1667 0.4167 0.4726; 0.0000 0.0000 0.7226; 0.1667 0.2500 0.7226; 0.0000 0.1667 0.9726; 0.1667 0.4167 0.9726; 0.0000 0.5000 0.2226; 0.1667 0.7500 0.2226; 0.0000 0.6667 0.4726; 0.1667 0.9167 0.4726; 0.0000 0.5000 0.7226; 0.1667 0.7500 0.7226; 0.0000 0.6667 0.9726; 0.1667 0.9167 0.9726; 0.3334 0.0000 0.2226; 0.5000 0.2500 0.2226; 0.3333 0.1667 0.4726; 0.5000 0.4167 0.4726; 0.3334 0.0000 0.7226; 0.5000 0.2500 0.7226; 0.3333 0.1667 0.9726; 0.5000 0.4167 0.9726; 0.3334 0.5000 0.2226; 0.5000 0.7500 0.2226; 0.3333 0.6667 0.4726; 0.5000 0.9167 0.4726; 0.3334 0.5000 0.7226; 0.5000 0.7500 0.7226; 0.3333 0.6667 0.9726; 0.5000 0.9167 0.9726; 0.6667 0.0000 0.2226; 0.8334 0.2500 0.2226; 0.6667 0.1667 0.4726; 0.8333 0.4167 0.4726; 0.6667 0.0000 0.7226; 0.8334 0.2500 0.7226; 0.6667 0.1667 0.9726; 0.8333 0.4167 0.9726; 0.6667 0.5000 0.2226; 0.8334 0.7500 0.2226; 0.6667 0.6667 0.4726; 0.8333 0.9167 0.4726; 0.6667 0.5000 0.7226; 0.8334 0.7500 0.7226; 0.6667 0.6667 0.9726; 0.8333 0.9167 0.9726"}}, "run_times": ["one route's r²SCAN+rVV10 relaxations and elastic bands in our DFT code, with starts and steps from PET-MAD (96 atoms): 603 s on 8 vCPUs (AMD EPYC).", "a search for paths with PET-MAD, and its r²SCAN+rVV10 saddles in our DFT code, 2 runs (96 atoms): 4,954 to 7,021 s each on 8 vCPUs (Intel Xeon).", "r²SCAN+rVV10 single points in our DFT code, with a search for lower electronic states and Bader charges (96 atoms): 3,153 s on 8 vCPUs (Intel Xeon).", "the phases, bands and saddle relaxed again in r²SCAN, in our DFT code, with steps from PET-MAD (96 atoms): 1,769 s on 8 vCPUs (Intel Xeon).", "r²SCAN single points in our DFT code, with a search for lower electronic states (96 atoms): 394 s on 8 vCPUs (AMD EPYC).", "the phases, bands and saddle relaxed again in PBEsol, in our DFT code, with steps from PET-MAD (96 atoms): 845 s on 8 vCPUs (Intel Xeon).", "PBEsol single points in our DFT code, with a search for lower electronic states (96 atoms): 547 s on 8 vCPUs (Intel Xeon).", "the phases, bands and saddle relaxed again in LDA, in our DFT code, with steps from PET-MAD (96 atoms): 447 s on 8 vCPUs (Intel Xeon).", "LDA single points in our DFT code, with a search for lower electronic states (96 atoms): 634 s on 8 vCPUs (Intel Xeon).", "HSE06 single points in our DFT code, with a search for lower electronic states (96 atoms): 4,026 s on 16 vCPUs (Intel Xeon).", "r²SCAN+rVV10 single points in our DFT code, with a search for lower electronic states and Berry phases (96 atoms): 307 s on 16 vCPUs (AMD EPYC).", "r²SCAN single points in our DFT code, with a search for lower electronic states and Berry phases (96 atoms): 519 s on 8 vCPUs (AMD EPYC).", "PBEsol single points in our DFT code, with a search for lower electronic states and Berry phases (96 atoms): 589 s on 8 vCPUs (Intel Xeon).", "LDA single points in our DFT code, with a search for lower electronic states and Berry phases (96 atoms): 393 s on 8 vCPUs (Intel Xeon)."]}